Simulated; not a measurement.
{"formula": "Cu6MgOF11", "space_group": "P1", "property": "orbital make-up of the electronic states", "method": {"name": "r²SCAN+U (U = 3 eV on Cu), with Löwdin's projections of the states", "program": "our DFT code", "known_error": "In our tests on eleven compounds of Cr to Ni, VASP's U, which acts on other orbitals than our DFT code's, gave the d states 1 to 9 points more of the valence edge, in one made the lowest empty state another band's, and moved the d states' centre up by up to 0.4 eV and the anion's p down by up to 0.6 in the five where those were compared, while another choice of orbitals often changes a share by 10 to 60% of itself."}, "notes": ["Our DFT code projects the states on free atoms' orbitals, made orthogonal by Löwdin's method, and our own script averages over energy, so counts and shares are approximate.", "A shell's centre is the mean energy of the middle 80% of its filled states, over all its element's atoms, and its marks are the means around their 10% and 90% points. Its count includes its share of the bonds, so a formally empty shell has one too.", "What a shell has below the lowest energy that is counted, as in the 2s bands of N, O and F, is left out, so its count can be short.", "Energies are from the valence-band top, and states are counted down to −12 eV. A shell may have gaps between its marks, so its centre is a mean and needn't be a level. Weight in a distant band can pull a mark far out, and the centre too.", "The U lowers the filled states of the shell that it acts on and raises the empty ones, so these figures depend on its size.", "The shares of the highest filled and the lowest empty state are means over any states that are degenerate with them. Those within 0.3 eV can differ, since a flatter band nearby can outweigh that state.", "The rest of the states lies in shells that aren't named, such as most elements' outer s, or in no orbital, as between the atoms. Most metals' empty p shells aren't projected on, so their neighbours' counts and shares take in part of that weight.", "The remaining notes are on the crystal's structure and ground state.", "In our tests on five chlorides and bromides, the gap in r²SCAN with a U was up to 1.5 eV too narrow. We have tested no fluoride, whose gap may be several eV too narrow.", "r²SCAN+U can choose the wrong magnetic order, or give one to a crystal that really has none."], "caution": "The crystal's structure or ground state is in some doubt; see the notes after the results.", "structure": {"cell": {"a": 5.453, "b": 5.649, "c": 7.588, "alpha": 95.45, "beta": 93.95, "gamma": 91.82}, "sites": [["Cu", "1a", 0, 0, 0], ["Cu", "1a", -0.0259, 0.626, 0.7069], ["Cu", "1a", 0.4302, 0.8621, 0.3481], ["Cu", "1a", 0.4789, 0.4955, 0.0227], ["Cu", "1a", 0.5643, 0.0018, 0.824], ["Cu", "1a", 0.9325, 0.3289, 0.3439], ["Mg", "1a", 0.4578, 0.4569, 0.537], ["O", "1a", 0.8733, 0.9234, 0.7739], ["F", "1a", 0.0876, 0.0509, 0.2527], ["F", "1a", 0.1214, 0.3478, 0.5775], ["F", "1a", 0.1962, 0.6368, 0.9245], ["F", "1a", 0.3026, 0.5395, 0.3004], ["F", "1a", 0.3241, 0.1779, 0.9498], ["F", "1a", 0.3633, 0.7999, 0.5929], ["F", "1a", 0.5768, 0.1623, 0.4254], ["F", "1a", 0.5858, 0.8153, 0.1281], ["F", "1a", 0.6315, 0.436, 0.7615], ["F", "1a", 0.77, 0.3556, 0.1176], ["F", "1a", 0.7749, 0.5973, 0.4578]], "relaxed_in": "r²SCAN+U (U = 3 eV on Cu)", "starting_structure": "a calculated one from the Materials Project"}, "values": {"filled_shells": {"Cu 3d": {"electrons_per_atom": 9.2, "centre_eV": -3.99, "lower_mark_eV": -6.8, "upper_mark_eV": -1.9}, "O 2p": {"electrons_per_atom": 5.1, "centre_eV": -3.31, "lower_mark_eV": -6.2, "upper_mark_eV": -0.9}, "F 2p": {"electrons_per_atom": 5.7, "centre_eV": -5.32, "lower_mark_eV": -7.3, "upper_mark_eV": -3.2}}, "shares_within_0.3_eV_of_the_valence_band_top_percent": {"Cu 3d": 70, "F 2p": 9, "O 2p": 7, "the rest": 14}, "shares_within_0.3_eV_of_the_conduction_band_bottom_percent": {"Cu 3d": 78, "F 2p": 18, "O 2p": 1, "the rest": 3}, "shares_of_the_highest_filled_state_percent": {"Cu 3d": 70, "F 2p": 10, "O 2p": 8, "the rest": 13}, "shares_of_the_lowest_empty_state_percent": {"Cu 3d": 78, "F 2p": 18, "the rest": 3}}, "ground_state": {"method": "r²SCAN+U", "program": "our DFT code", "energy_above_hull_meV_per_atom": 107, "magnetic_order": "antiferromagnetic"}, "notes_on_the_results": {"notes": ["The remaining notes are on the crystal's structure and ground state.", "The crystal's relaxation moved far from the starting structure.", "Another structure of this formula, one from the Materials Project in space group P1 too but with its atoms arranged differently, lies 22 meV per atom below the crystal.", "The electrons with a U may settle in several states, and this is the lowest that a search found in this cell."]}, "run_times": {"this_property": ["Our DFT code, r²SCAN+U single point with density of states (38 atoms, 60 k-points, 400-point k-mesh for the density of states, spin-polarised): 6.8 min on 16 vCPUs (AMD EPYC)."]}}